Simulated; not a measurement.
{"material": "amorphous La₀.₈Y₀.₂O₁.₅ on InGaSb₂", "family": "amorphous insulators on silicon, germanium and other cubic channels", "design": {"channel": "InGaSb2", "host": "La", "guest": "Y", "share": 0.2, "nitrogen": 0}, "what": "one cell of amorphous La₀.₈Y₀.₂O₁.₅", "formula": "La29Y7O54", "method": "Quenched from the melt with the learned potential PET-MAD, which also gave the vibrations, and relaxed with its cell in r²SCAN (our DFT code). The gap with vibrations is from one snapshot, so its difference from the gap at rest is noisy. A gap is at Γ. It passes over one filled level for every 20 anions, and up to as many empty ones that are spread over fewer than ten atoms. The optical permittivity is from r²SCAN in VASP.", "check_against_measurements": {"summary": "This method failed its check, against internal photoemission from one group on 12 channels and photoemission from seven groups on silicon. Between channels, a change in the insulator's conduction edge over the channel's valence edge was 0.68 eV off (root mean square), where 0.5 was allowed and predicting no change gives 0.70. A change of insulator was 0.69 eV off for electrons, against 0.64, and 0.87 for holes, against 0.92. Without silica, both were about twice as far off as predicting no change. Against internal photoemission, the conduction edges of insulators other than silica lay 0.5 eV too low on silicon, on average, and 0.5 eV too high on germanium. Barriers for holes were 0.7 eV too high on average, and Al₂O₃'s and HfO₂'s on silicon 0.9 to 2.3 eV too high. Nine of the alloy channels weren't compared, SiGe among them. The channel's gap, which the barrier for electrons subtracts, is unchecked, as are the density, the permittivity and the bonds.", "properties": {}}, "caveats": ["By our own rule, a cell is partly crystallised if its cations' strongest Bragg peak is over half a perfect crystal's. Glassy ones have 0.15 to 0.4 of it, and some lie between.", "The hybrid's gaps of these glasses can miss those of real films by about 2 eV either way. Silica's is 9.9 eV against a measured 8.9 (Afanas'ev and Stesmans, 2000)."], "quench_ps": 13.8, "partly_crystallised": true, "density_g_cm3": 6.109, "optical_permittivity_zz": 4.346, "gap_ev": {"r2scan": 3.797, "hse06": 4.74, "dielectric_dependent_pbe0": 5.307, "dielectric_dependent_pbe0_with_vibrations": 5.298}, "cations": {"La": {"anions_around": 6.379, "median_bond_angstrom": 2.471}, "Y": {"anions_around": 5.857, "median_bond_angstrom": 2.274}}, "largest_force_left_ev_angstrom": 0.046, "structure_from_learned_potential": {"lattice_angstrom": [[11.424, 0.0, 0.0], [0.0, 11.424, 0.0], [0.0, 0.0, 11.424]], "sites_fractional": [["La", 0.1088, 0.9175, 0.3526], ["Y", 0.6197, 0.24, 0.0757], ["Y", 0.4834, 0.1161, 0.8239], ["La", 0.5046, 0.8255, 0.3942], ["O", 0.1415, 0.6541, 0.0869], ["La", 0.9363, 0.1116, 0.5291], ["La", 0.4014, 0.0603, 0.2027], ["La", 0.365, 0.3619, 0.7044], ["O", 0.322, 0.4565, 0.5161], ["La", 0.2646, 0.6542, 0.5108], ["O", 0.6343, 0.6837, 0.0855], ["O", 0.2209, 0.7023, 0.7049], ["La", 0.3715, 0.4338, 0.3174], ["Y", 0.3132, 0.0239, 0.5613], ["O", 0.7184, 0.8375, 0.3429], ["O", 0.3533, 0.7283, 0.9395], ["O", 0.9195, 0.3905, 0.8116], ["La", 0.6553, 0.8811, 0.6943], ["O", 0.9489, 0.1045, 0.7314], ["O", 0.4687, 0.9757, 0.6826], ["La", 0.5033, 0.5739, 0.915], ["O", 0.2491, 0.1525, 0.1068], ["La", 0.9736, 0.4742, 0.6314], ["O", 0.4534, 0.8504, 0.1983], ["O", 0.7056, 0.4998, 0.9129], ["Y", 0.1775, 0.2892, 0.4869], ["Y", 0.3168, 0.7151, 0.1414], ["O", 0.5347, 0.4817, 0.7262], ["La", 0.5933, 0.5604, 0.5511], ["La", 0.5983, 0.527, 0.2146], ["O", 0.7306, 0.7085, 0.6112], ["La", 0.0693, 0.2142, 0.1735], ["O", 0.5832, 0.3923, 0.4035], ["La", 0.0662, 0.5566, 0.2591], ["O", 0.2536, 0.6144, 0.3027], ["O", 0.5616, 0.229, 0.6817], ["La", 0.8075, 0.3692, 0.3715], ["La", 0.8675, 0.723, 0.4618], ["O", 0.0939, 0.3482, 0.0081], ["La", 0.0487, 0.8477, 0.7105], ["O", 0.1919, 0.3468, 0.3018], ["O", 0.4637, 0.0329, 0.4062], ["O", 0.2888, 0.1991, 0.8465], ["O", 0.7804, 0.2371, 0.9593], ["O", 0.8051, 0.8989, 0.085], ["O", 0.7186, 0.3699, 0.1698], ["O", 0.1425, 0.0941, 0.4794], ["O", 0.9733, 0.763, 0.2712], ["O", 0.2336, 0.9518, 0.7293], ["O", 0.4139, 0.5288, 0.1137], ["La", 0.7723, 0.0171, 0.2683], ["La", 0.7032, 0.3486, 0.7757], ["O", 0.1455, 0.3568, 0.6703], ["La", 0.8078, 0.6723, 0.8536], ["O", 0.9712, 0.0589, 0.2817], ["O", 0.1054, 0.8274, 0.9014], ["O", 0.7546, 0.1607, 0.4239], ["O", 0.5138, 0.2886, 0.9248], ["O", 0.3169, 0.4761, 0.8704], ["O", 0.4957, 0.6227, 0.3671], ["O", 0.8977, 0.6411, 0.0383], ["La", 0.5536, 0.2045, 0.4829], ["O", 0.0337, 0.0794, 0.9933], ["O", 0.9819, 0.6476, 0.7548], ["O", 0.8443, 0.8663, 0.7952], ["O", 0.4557, 0.2745, 0.1855], ["O", 0.6451, 0.0148, 0.8617], ["O", 0.0446, 0.602, 0.4699], ["O", 0.46, 0.7333, 0.5944], ["O", 0.6123, 0.0643, 0.1515], ["La", 0.5799, 0.8818, 0.0225], ["La", 0.8451, 0.0446, 0.9082], ["O", 0.9801, 0.3059, 0.4841], ["O", 0.581, 0.764, 0.8357], ["O", 0.2789, 0.8614, 0.453], ["La", 0.2233, 0.0086, 0.946], ["La", 0.0234, 0.8351, 0.0764], ["La", 0.8757, 0.4174, 0.0266], ["Y", 0.3747, 0.8082, 0.7552], ["La", 0.3233, 0.3297, 0.0222], ["O", 0.782, 0.5831, 0.319], ["O", 0.4233, 0.0095, 0.9819], ["O", 0.3494, 0.2137, 0.5461], ["O", 0.2024, 0.8957, 0.159], ["La", 0.163, 0.6142, 0.8862], ["O", 0.773, 0.4393, 0.5852], ["O", 0.966, 0.8974, 0.514], ["Y", 0.7938, 0.7252, 0.1812], ["La", 0.0716, 0.249, 0.8291], ["O", 0.953, 0.3849, 0.2196]]}, "structure_after_r2scan": {"lattice_angstrom": [[11.589, 0.129, 0.103], [0.129, 11.439, -0.023], [0.103, -0.023, 11.31]], "sites_fractional": [["La", 0.1112, 0.9171, 0.3519], ["Y", 0.6187, 0.2406, 0.0766], ["Y", 0.4827, 0.1167, 0.825], ["La", 0.5046, 0.8255, 0.3942], ["O", 0.145, 0.6505, 0.085], ["La", 0.9387, 0.1118, 0.5269], ["La", 0.4041, 0.0629, 0.2042], ["La", 0.3643, 0.363, 0.7008], ["O", 0.3164, 0.4571, 0.5148], ["La", 0.267, 0.656, 0.509], ["O", 0.6389, 0.6865, 0.0883], ["O", 0.2231, 0.7064, 0.7049], ["La", 0.3744, 0.4339, 0.317], ["Y", 0.3127, 0.0269, 0.5604], ["O", 0.7181, 0.8392, 0.3453], ["O", 0.3529, 0.7301, 0.9386], ["O", 0.9197, 0.39, 0.8131], ["La", 0.6568, 0.8848, 0.6956], ["O", 0.9494, 0.1038, 0.7316], ["O", 0.4674, 0.9765, 0.6822], ["La", 0.502, 0.5738, 0.9125], ["O", 0.2481, 0.1506, 0.1116], ["La", 0.9727, 0.4718, 0.6315], ["O", 0.4511, 0.8502, 0.1985], ["O", 0.7025, 0.5001, 0.9126], ["Y", 0.1769, 0.292, 0.4832], ["Y", 0.3152, 0.7168, 0.14], ["O", 0.5337, 0.4806, 0.7233], ["La", 0.596, 0.5631, 0.5499], ["La", 0.5985, 0.5306, 0.2136], ["O", 0.7306, 0.7088, 0.612], ["La", 0.0683, 0.2143, 0.1757], ["O", 0.582, 0.3914, 0.4068], ["La", 0.0712, 0.5505, 0.2584], ["O", 0.253, 0.6173, 0.3015], ["O", 0.5606, 0.2275, 0.6807], ["La", 0.8059, 0.3699, 0.3735], ["La", 0.8715, 0.7241, 0.465], ["O", 0.0943, 0.3476, 0.0082], ["La", 0.0523, 0.8506, 0.711], ["O", 0.1936, 0.3538, 0.2965], ["O", 0.4653, 0.0309, 0.4068], ["O", 0.2921, 0.2018, 0.8465], ["O", 0.7781, 0.2366, 0.9581], ["O", 0.8073, 0.8956, 0.0862], ["O", 0.7158, 0.367, 0.173], ["O", 0.1456, 0.0963, 0.4729], ["O", 0.9709, 0.7594, 0.2725], ["O", 0.2332, 0.9559, 0.7307], ["O", 0.4177, 0.5283, 0.1117], ["La", 0.7734, 0.0157, 0.2688], ["La", 0.7006, 0.3473, 0.7748], ["O", 0.1444, 0.3565, 0.6695], ["La", 0.8094, 0.6715, 0.8518], ["O", 0.9697, 0.0574, 0.2826], ["O", 0.1051, 0.8283, 0.9021], ["O", 0.7558, 0.1587, 0.4292], ["O", 0.5128, 0.2886, 0.9269], ["O", 0.3164, 0.4762, 0.8701], ["O", 0.4905, 0.6219, 0.3664], ["O", 0.899, 0.6361, 0.0385], ["La", 0.5537, 0.2023, 0.4812], ["O", 0.0335, 0.0849, 0.993], ["O", 0.9838, 0.6483, 0.7515], ["O", 0.8438, 0.866, 0.7959], ["O", 0.4537, 0.2703, 0.1888], ["O", 0.6461, 0.0187, 0.8625], ["O", 0.0428, 0.5979, 0.4688], ["O", 0.4569, 0.7316, 0.5931], ["O", 0.6142, 0.0651, 0.1522], ["La", 0.5818, 0.8819, 0.0231], ["La", 0.8461, 0.0443, 0.9085], ["O", 0.9816, 0.3048, 0.4812], ["O", 0.5808, 0.767, 0.8357], ["O", 0.2782, 0.8649, 0.4536], ["La", 0.2237, 0.0055, 0.9523], ["La", 0.0214, 0.8292, 0.0782], ["La", 0.873, 0.4162, 0.0258], ["Y", 0.3748, 0.811, 0.7542], ["La", 0.3213, 0.3288, 0.0225], ["O", 0.7753, 0.5835, 0.3251], ["O", 0.4227, 0.0083, 0.9812], ["O", 0.3477, 0.2154, 0.5399], ["O", 0.1985, 0.8914, 0.156], ["La", 0.1627, 0.6129, 0.8832], ["O", 0.7738, 0.4391, 0.5882], ["O", 0.9702, 0.8967, 0.5141], ["Y", 0.7942, 0.7232, 0.1846], ["La", 0.0731, 0.246, 0.8293], ["O", 0.9501, 0.3848, 0.2201]]}, "run_times": ["r²SCAN and HSE06 on the channel's crystal in our DFT code (8 atoms): 296 s on 16 vCPUs (Intel Xeon).", "melt, quench and vibrations of the glass with PET-MAD, 6 runs (90 atoms): 1,531 to 1,682 s each on 4 vCPUs (AMD EPYC).", "r²SCAN relaxation of the glass in our DFT code, 6 runs (90 atoms): 115 to 492 s each on 16 vCPUs (AMD EPYC).", "levels of the glass in our DFT code, once with HSE06 and twice with dielectric-dependent PBE0, 6 runs (90 atoms): 257 to 524 s each on 16 vCPUs (AMD EPYC, Intel Xeon).", "melt and quench of the insulator on the channel with PET-MAD, 10 runs (250 atoms): 703 to 1,410 s each on 16 vCPUs (AMD EPYC, Intel Xeon).", "r²SCAN relaxation of the stack in our DFT code, 10 runs (250 atoms): 573 to 1,203 s each on 16 vCPUs (AMD EPYC, Intel Xeon)."]}